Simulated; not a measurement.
{"formula": "Ba2Mg3AlSn4", "space_group": "P-4m2", "property": "Bader charges", "method": {"name": "r²SCAN, with Bader's analysis of the density", "program": "our DFT code", "known_error": "In our tests on over 100 crystals, our DFT code's and VASP's mean charges of an element differed by 0.01 e in the median, and by about 0.3 e at most, in perchlorates, where our DFT code's match a calculation with all the electrons."}, "notes": ["Sites are numbered by element in the order of the structure's list, and are given only where an element's atoms differ by 0.05 e or more.", "A Bader charge is not an oxidation state: in a salt it's usually smaller, and in an alloy it also counts how the atoms share the space.", "Our own script averages the atoms' charges, and gives any maximum of the density on a bond between two like atoms of a non-metal or metalloid to those atoms.", "Electrons between the atoms, as in an electride, count as an atom's unless the density has a maximum there.", "The values leave out spin–orbit coupling."], "structure": {"cell": {"a": 4.942, "c": 11.765}, "sites": [["Ba", "2g", 0, 0.5, 0.253], ["Mg", "1a", 0, 0, 0], ["Mg", "2g", 0, 0.5, 0.6297], ["Al", "1b", 0.5, 0.5, 0], ["Sn", "1c", 0.5, 0.5, 0.5], ["Sn", "1d", 0, 0, 0.5], ["Sn", "2g", 0, 0.5, 0.8709]], "relaxed_in": "r²SCAN", "starting_structure": "a calculated one from the Alexandria database"}, "values": {"mean_charges_e": {"Ba": 1.25, "Mg": 1.45, "Al": 0.57, "Sn": -1.85}, "charges_of_unlike_sites_e": {"Sn1": -1.58, "Sn2": -1.57, "Sn3": -2.13}, "mean_basin_volumes_Å3": {"Ba": 29.8, "Mg": 8.2, "Al": 20.4, "Sn": 45.7}}, "ground_state": {"method": "r²SCAN", "program": "our DFT code", "energy_above_hull_meV_per_atom": 37, "magnetic_order": "none"}, "run_times": {"this_property": ["Our DFT code, r²SCAN single point with Bader charges (10 atoms, 294 k-points): 37 s on 4 vCPUs (AMD EPYC)."]}}